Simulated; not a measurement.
{"formula": "HoMgIn", "space_group": "P-62m", "property": "Seebeck coefficient against doping and temperature", "of": {"carriers": "electrons"}, "method": {"name": "Boltzmann equation at a constant relaxation time, on r²SCAN's bands with spin–orbit coupling", "program": "VASP 6.6.1 and BoltzTraP2 26.3.1", "known_error": "In our tests on six undoped semimetals at 300 K, it had the wrong sign in four, and missed the measured coefficients by 9 to 177 μV/K. In later tests with our DFT code on ScAs and WSi₂, whose bands overlap by over 1 eV, it had the right signs, and missed their small coefficients by up to 7 μV/K. Our only test on a doped crystal whose bands overlap by over 0.1 eV in r²SCAN was Cu₃SbSe₄, which is really a semiconductor, and there it missed measured coefficients by up to 340 μV/K."}, "notes": ["The bands are VASP's, with its own PAW files, since our DFT code can't give spin–orbit coupling with the PAW files that we made to hold 4f in the core. So their gap without the coupling can differ from the ground state's.", "Each mass is that of one parabolic band with as many electrons and the same conductivity or Seebeck coefficient. Those are of the electrons alone, and count the undoped crystal's own among them.", "The values without an axis are for grains of all orientations side by side.", "While one sign of carrier conducts, the coefficient depends on how the relaxation time changes with energy, and not on its length. The second set of values has scattering in proportion to the density of states, which in doped crystals missed measurements by more, nearly always falling short, and sometimes had the wrong sign. Among undoped semimetals it had the measured sign in CoSi, NbP, NbAs, TaAs and ScAs, but on r²SCAN's bands not in Fe₂VAl.", "Doping only moves the Fermi level in the static crystal's bands, which is crude at 10²¹ per cm³. Phonon drag and polarons are left out, and whether the crystal can be so doped or so heated isn't calculated.", "The remaining notes are on the crystal's structure and ground state.", "Ho is calculated as trivalent, with its 4f electrons held in the core, so their moment and levels are left out. Its PAW file is pslibrary's, regenerated with an added f projector that was set by agreement with VASP."], "caution": "Some of these results are doubtful; see the notes after them.", "values": {"net_doping_per_cm3": [1e+18, 1e+19, 1e+20, 1e+21], "seebeck_coefficient_microvolt_per_K": {"300 K": [-14, -14, -14, -15], "600 K": [-26, -26, -27, -30], "900 K": [-28, -28, -30, -40]}, "seebeck_coefficient_with_scattering_by_density_of_states_microvolt_per_K": {"300 K": [4, 4, 7, 16], "600 K": [7, 7, 10, 29], "900 K": [6, 6, 9, 30]}, "seebeck_coefficient_by_axis_microvolt_per_K": {"a": {"300 K": [-6, -6, -7, -20], "600 K": [-15, -15, -18, -41], "900 K": [-20, -20, -24, -50]}, "c": {"300 K": [-21, -21, -20, -12], "600 K": [-36, -36, -35, -22], "900 K": [-35, -35, -36, -30]}}, "conductivity_over_relaxation_time_1e18_per_ohm_m_s": {"300 K": [67, 68, 70, 90], "600 K": [67, 68, 70, 89], "900 K": [69, 70, 71, 87]}, "conductivity_over_relaxation_time_by_axis_1e18_per_ohm_m_s": {"a": {"300 K": [46, 46, 47, 56], "600 K": [47, 47, 48, 59], "900 K": [50, 50, 50, 61]}, "c": {"300 K": [110, 110, 120, 160], "600 K": [110, 110, 110, 150], "900 K": [110, 110, 110, 140]}}, "undoped_seebeck_coefficient_microvolt_per_K": {"300 K": -14, "600 K": -26, "900 K": -28}, "undoped_seebeck_coefficient_with_scattering_by_density_of_states_microvolt_per_K": {"300 K": 4, "600 K": 7, "900 K": 6}, "undoped_seebeck_coefficient_by_axis_microvolt_per_K": {"a": {"300 K": -6, "600 K": -15, "900 K": -20}, "c": {"300 K": -21, "600 K": -36, "900 K": -35}}, "undoped_conductivity_over_relaxation_time_1e18_per_ohm_m_s": {"300 K": 67, "600 K": 67, "900 K": 69}, "undoped_conductivity_over_relaxation_time_by_axis_1e18_per_ohm_m_s": {"a": {"300 K": 46, "600 K": 47, "900 K": 50}, "c": {"300 K": 110, "600 K": 110, "900 K": 110}}, "undoped_carriers_of_each_sign_per_cm3": {"300 K": 3.6e+20, "600 K": 4e+20, "900 K": 4.9e+20}, "fermi_level_above_the_conduction_band_bottom_eV": {"300 K": [0.26, 0.26, 0.28, 0.4], "600 K": [0.25, 0.25, 0.26, 0.39], "900 K": [0.23, 0.24, 0.25, 0.37]}, "conductivity_mass_in_electron_masses": {"300 K": [0.25, 0.25, 0.27, 0.44], "600 K": [0.29, 0.29, 0.3, 0.47], "900 K": [0.36, 0.36, 0.37, 0.52]}, "seebeck_mass_in_electron_masses": {"300 K": [0.66, 0.67, 0.68, 0.92], "600 K": [0.75, 0.75, 0.77, 0.97], "900 K": [0.85, 0.86, 0.87, 1.0]}, "highest_power_factor_over_relaxation_time_1e10_W_per_m_K2_s": {"300 K": 2.1, "600 K": 8.0, "900 K": 14}, "doping_at_that_power_factor_per_cm3": {"300 K": 1e+21, "600 K": 1e+21, "900 K": 1e+21}, "seebeck_coefficient_at_that_power_factor_microvolt_per_K": {"300 K": -15, "600 K": -30, "900 K": -40}, "overlap_of_these_bands_eV": 0.79}, "structure": {"cell": {"a": 7.469, "c": 4.644}, "sites": [["Ho", "3f", 0.4349, 0, 0], ["Mg", "3g", 0.7585, 0, 0.5], ["In", "1a", 0, 0, 0], ["In", "2d", "1/3", "2/3", 0.5]], "relaxed_in": "r²SCAN", "starting_structure": "a calculated one from the Materials Project"}, "ground_state": {"method": "r²SCAN", "program": "our DFT code", "energy_above_hull_meV_per_atom": 0, "magnetic_order_without_4f_moments": "none"}, "notes_on_the_results": {"notes": ["The undoped crystal's own electrons and holes change the coefficient by 10 μV/K or more up to 10²¹ per cm³ at 300 K, up to 10²¹ at 600 K and up to 10²¹ at 900 K, and the second set's often at heavier doping and lower temperature too. Those values hang on the overlap, and on giving electrons and holes the same relaxation time. r²SCAN can close a real gap. In our DFT code and without spin–orbit coupling, HSE06 gives these bands no gap.", "The bands have an overlap of 0.79 eV, against an overlap of 0.76 eV without spin–orbit coupling. A narrow gap or an overlap can change much with the method, and these results with it. The 4f electrons of Ho are held in the core. That leaves out their moments, which would scatter the carriers, and their levels, which may lie in the gap and trap them.", "Within 0.3 eV of their bottom, the conduction bands have minima at A (one valley), at a point near k = (0.23, 0.17, 0) (one valley, in one spin–orbit branch, 0.07 eV higher), at a point near k = (0.2, 0.2, 0) (6 valleys, in one spin–orbit branch, 0.07 eV higher) and at A (one valley, 0.08 eV higher). Here k is in the reciprocal axes of the conventional cell. Valleys with a barrier of under 15 meV between them count as one. Where the coupling parts the spins, a valley that is named for a point may lie beside it.", "BoltzTraP2 interpolated the bands from 625 k-points that symmetry leaves distinct, and misses further points in and around the overlap by about 2 meV.", "If the real crystal has a gap, even HSE06 may leave it too narrow or closed, since the structure was relaxed without one, which can move the bonds that set it.", "The undoped values hang on the overlap, and the coefficient above all on the assumption that electrons and holes have the same relaxation time. At 300, 600 and 900 K the two sets disagree even in its sign, so the bands alone don't settle it.", "The highest power factor is sought among the dopings of 10¹⁷ to 10²¹ per cm³ that give the coefficient the carriers' own sign, and leave the Fermi level within 0.5 eV of the overlap. At 300, 600 and 900 K it is still rising at one of those limits. At 300, 600 and 900 K its coefficient is under 100 μV/K in size, so the carriers' own conduction of heat would leave a poor thermoelectric.", "The remaining notes are on the crystal's structure and ground state.", "Learned potentials relaxed some other structures of this formula and put them higher, and DFT didn't calculate them, so one may still be lower."]}, "run_times": {"this_property": ["VASP, r²SCAN single point, 2 runs (9 atoms): 64 s (36 k-points, light settings) and 3.6 min (243 k-points) on 4 vCPUs (AMD EPYC).", "VASP, r²SCAN single point with band energies (9 atoms, 243 k-points, bands at 76 k-points): 5.7 min on 16 vCPUs (AMD EPYC).", "VASP, r²SCAN+SOC single point with band energies, 4 runs (9 atoms, 324 k-points): from 21 min (bands at 25 k-points) to 83 min (bands at 245 k-points) on 16 vCPUs, summing to 3.8 h.", "BoltzTraP2, band interpolation and Boltzmann transport (9 atoms, 26 bands, 625 irreducible k-points): 27 s on 4 vCPUs (Intel Xeon).", "BoltzTraP2, band interpolation and search for valleys (9 atoms, 26 bands, 625 irreducible k-points): 18 s on 4 vCPUs (Intel Xeon).", "Together these used 62 vCPU-hours."]}}